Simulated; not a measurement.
{"step": "IrH(CO)4* + O* → IrH(CO)3* + CO2*", "face": "Ir(111)", "about": "Part of a network of reactions for the thermal atomic layer deposition of Ir on itself. The slab was cut from the crystal at rev-vdW-DF2's lattice (a = 3.859 Å), and is 11.1 Å thick, with its lowest 67% of atoms held. In rev-vdW-DF2's tests of this slab with Cl, CO and an adatom, a finer k-mesh than the energies' moved an energy of adsorption by up to 0.02 eV (1.0%), a wider cell (where the site was the same) by 0.05 eV (2.3%), and more held layers by 0.06 eV (2.9%), where the percentages are of those energies' mean size.", "method": "Plane-wave PAW DFT in our DFT code. rev-vdW-DF2 made the structures and vibrations, from starts that learned potentials proposed, and r²SCAN+rVV10, optB88-vdW and RPBE are single points on those structures. optB88-vdW is close kin to rev-vdW-DF2, so their agreement shows little, and RPBE has no dispersion, so it binds large fragments too weakly. A star marks what is adsorbed. Each fragment is alone in its cell on a clean face, where a film that grows is crowded and rough. Energies are electronic, with no zero-point energy unless they say so. The slab is Ir150, with its lowest 100 atoms held, in a cell of 1.61 nm² by 30 Å, with a dipole correction. Its k-mesh is 2×2 shifted for structures and 3×3 shifted for energies, which are extrapolated from a Gaussian smearing of 0.2 eV. Each energy had a search for lower electronic states. rev-vdW-DF2's also tested for a magnet, and the other methods have spin only where it found one. Wavenumbers are with the slab held still, so by the reduced mass the stretch of a bond to one of its atoms is too low, by up to about half where that atom is much the lighter. Reactants and products are each at their lowest found, and apart, from runs that aren't among those timed here. For a metal complex that any cycle doses, a whole silane, H2, O2, O3 and N2O, that is only among the forms in which it lands from the gas. Atoms count as bonded within 1.22 times the sum of their covalent radii plus 0.1 Å, and hollows of different stacking aren't told apart.", "search": "The learned potential PET-MAD began 36 scans and 80 guesses with the bonds half made, and refined the lowest. DFT tried 1 of the lowest paths, and a lower one may exist. Moves between sites and conformers are taken to be faster than the step. One calculator jumped between all these structures, which is the likely cause of any warning on its trajectory's energy.", "known_errors": ["Against 15 barriers of small molecules on Ru, Rh, Ir and NiAl, derived from measurements (three are those of functionals that match molecular beams, one of them RPBE), the mean absolute error was 0.41 eV (46% of the mean size) in rev-vdW-DF2, 0.50 (55%) in r²SCAN+rVV10, 0.35 (39%) in optB88-vdW and 0.16 (18%) in RPBE. On average rev-vdW-DF2 put the 7 from the gas 0.56 eV (77%) too low, the 5 splittings on the surface 0.29 eV (31%) too low and the 3 recombinations 0.28 eV (22%) too high. In rev-vdW-DF2, 29 differences between them of over 0.2 eV (0.87 on average) were 58% off, and 86% had the right sign. So rev-vdW-DF2 missed our pass mark (0.2 eV and 25%, with differences under 50% off and 85% right in sign). RPBE met it. Trends between faces are barely tested. No measured case had a halogen, a precursor or a large ligand, or was on Mo or a silicide.", "In all 26 whole reactions that were checked against tabulated enthalpies (of metal halides, carbonyls and RuO₄), all four methods put the way from the gaseous precursor to the film too far uphill, by a mean 1.6 to 1.9 eV a molecule (47% to 57% of the mean size). Their spread doesn't show this error, and how it's shared among the steps is unknown.", "A random 162 steps were searched again on PET-MAD alone, about three times as hard and from another seed. In rev-vdW-DF2 its top was over 0.1 eV lower (about 14% of a typical barrier) in 24, and that much higher in 11. Only 10 of the lower ones were converged saddles that lead to the products, and those were at most 0.5 eV lower.", "As a test of the program alone, VASP made r²SCAN+rVV10 single points on the same structures for 1099 steps of smaller fragments without spin. Its barriers differed from our DFT code's by a mean 0.004 eV (0.6% of their mean size), and by at most 0.03."], "outcome": "On the lowest proposed path DFT couldn't converge this step's saddle, so the barrier is only an estimate, which may be too high or too low. The top is no stationary point: DFT relaxed it with its reacting coordinates held where PET-MAD's path was highest, and with springs on any other bond within the adsorbate that was about to part. ", "in_rev-vdW-DF2": {"apart": {"O*": "O to 3 Ir", "IrH(CO)3*": "Ir to 3 Ir; C to 1 Ir; H to 1 Ir", "CO2*": "no bond to the slab"}, "at_the_top": {"bonds_to_the_slab_Å": {"Ir1–Ir(s)": [2.79, 2.79, 2.83], "C2–Ir(s)": [1.95], "C6–Ir(s)": [1.9], "H10–Ir(s)": [1.7], "O11–Ir(s)": [2.02, 2.05, 2.08]}, "own_bonds_Å": {"Ir1–C2": 2.17, "C2–O3": 1.18, "Ir1–C4": 1.89, "C4–O5": 1.15, "Ir1–C6": 2.37, "C6–O7": 1.17, "Ir1–C8": 1.88, "C8–O9": 1.15, "Ir1–H10": 1.84}, "bader_charge_e": -0.94, "bader_charges_e": {"Ir1": 0.55, "C2": 0.85, "O3": -1.07, "C4": 1.02, "O5": -1.07, "C6": 0.86, "O7": -1.09, "C8": 0.99, "O9": -1.07, "O11": -0.76}, "work_function_eV": {"clean": 5.75, "with_it": 5.65}, "d_band_centre_of_the_bonded_atoms_when_clean_eV": -2.13, "largest_move_of_a_slab_atom_Å": 0.25, "wavenumbers_cm-1": "61i 33 39 54 64 73 81 87 116 131 218 266 310 329 363 375 384 395 415 436 438 454 472 497 501 544 550 1112 1652 1820 1860 2018 2069", "structure_Å": "Ir1 0.00 0.00 2.47; C2 2.08 0.50 2.06; O3 2.91 0.49 2.89; C4 0.02 1.54 3.56; O5 0.05 2.47 4.23; C6 -2.15 0.86 1.97; O7 -2.89 1.00 2.88; C8 -0.08 -1.12 3.97; O9 -0.13 -1.83 4.88; H10 0.02 -1.71 1.78; O11 4.17 2.48 1.32; Ir(s) 0.03 -1.54 0.09; Ir(s) -1.41 0.90 0.23; Ir(s) 1.46 0.84 0.24; Ir(s) 5.55 3.26 0.06; Ir(s) 4.19 0.85 0.02; Ir(s) 2.75 3.27 0.07"}}, "notes": ["IrH(CO)4* has no energy, as it relaxed to IrH(CO)2* + 2 CO*.", "Whatever has over nine atoms other than H is in a wider cell than the rest. Each energy is taken against its own cell's clean slab."], "run_times": ["a search for a fragment's poses with the learned potential PET-MAD (160 atoms): 3,654 s on 16 vCPUs (AMD EPYC).", "a search for a step's saddles with the learned potential PET-MAD (161 atoms): 7,669 s on 16 vCPUs (AMD EPYC).", "rev-vdW-DF2 search for a saddle and its ends in our DFT code, with the learned potential PET-MAD choosing the steps (161 atoms): 7,085 s on 16 vCPUs (AMD EPYC).", "rev-vdW-DF2 relaxation of a slab in our DFT code (150 atoms): 177 s on 16 vCPUs (AMD EPYC).", "a run of our DFT code that needed more memory, 2 runs (150 to 161 atoms): 260 to 343 s each on 16 vCPUs (AMD EPYC).", "rev-vdW-DF2 single point on a slab in our DFT code, with a search for lower electronic states, 2 runs (150 to 161 atoms): 962 to 993 s each on 32 vCPUs (AMD EPYC, Intel Xeon).", "r²SCAN+rVV10 single point on a slab in our DFT code, with a search for lower electronic states, 2 runs (150 to 161 atoms): 475 to 870 s each on 16 vCPUs (AMD EPYC).", "optB88-vdW single point on a slab in our DFT code, with a search for lower electronic states, 2 runs (150 to 161 atoms): 189 to 374 s each on 16 vCPUs (AMD EPYC).", "RPBE single point on a slab in our DFT code, with a search for lower electronic states, 2 runs (150 to 161 atoms): 123 to 276 s each on 16 vCPUs (AMD EPYC).", "rev-vdW-DF2 single point on a slab in our DFT code, with a search for lower electronic states (150 atoms): 111 s on 16 vCPUs (AMD EPYC).", "rev-vdW-DF2 force constants of an adsorbate by finite differences in our DFT code, 2 runs (161 atoms): 2,154 to 3,150 s each on 16 vCPUs (AMD EPYC)."]}